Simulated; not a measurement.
{"formula": "TlCuScS3", "space_group": "P2_1/m", "property": "Bader charges", "method": {"name": "r²SCAN, with Bader's analysis of the density", "program": "our DFT code", "known_error": "In our tests on over 100 crystals, our DFT code's and VASP's mean charges of an element differed by 0.01 e in the median, and by about 0.3 e at most, in perchlorates, where our DFT code's match a calculation with all the electrons."}, "notes": ["Sites are numbered by element in the order of the structure's list, and are given only where an element's atoms differ by 0.05 e or more.", "A Bader charge is not an oxidation state: in a salt it's usually smaller, and in an alloy it also counts how the atoms share the space.", "Our own script averages the atoms' charges, and gives any maximum of the density on a bond between two like atoms of a non-metal or metalloid to those atoms.", "Electrons between the atoms, as in an electride, count as an atom's unless the density has a maximum there.", "The values leave out spin–orbit coupling."], "values": {"mean_charges_e": {"Tl": 0.69, "Cu": 0.58, "Sc": 1.85, "S": -1.04}, "charges_of_unlike_sites_e": {"S1": -1.1, "S2": -1.19, "S3": -0.83}, "mean_basin_volumes_Å3": {"Tl": 29.1, "Cu": 11.9, "Sc": 10.1, "S": 27.2}}, "structure": {"cell": {"a": 8.507, "b": 3.754, "c": 9.056, "beta": 110.1}, "sites": [["Tl", "2e", 0.2096, 0.25, 0.2265], ["Cu", "2e", 0.0836, 0.25, 0.6005], ["Sc", "2e", 0.6724, 0.25, 0.143], ["S", "2e", 0.1217, 0.25, 0.8638], ["S", "2e", 0.5318, 0.25, 0.8445], ["S", "2e", 0.8007, 0.25, 0.459]], "relaxed_in": "r²SCAN", "starting_structure": "a calculated one from the Alexandria database"}, "ground_state": {"method": "r²SCAN", "program": "our DFT code", "energy_above_hull_meV_per_atom": 54, "magnetic_order": "none"}, "notes_on_the_results": {"notes": ["The basins leave out 2% of the cell, where the density is under 0.001 electrons per bohr³."]}, "run_times": {"this_property": ["Our DFT code, r²SCAN single point with Bader charges (12 atoms, 330 k-points): 20 s on 16 vCPUs (Intel Xeon)."]}}